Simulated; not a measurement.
{"formula": "Cs2Ce3S6", "space_group": "C2/m", "property": "orbital make-up of the electronic states", "method": {"name": "r²SCAN+rVV10, with Löwdin's projections of the states", "program": "our DFT code", "known_error": "In our tests on 61 crystals, our DFT code and VASP agreed within 0.05 eV on a centre and 1 point on a share nine times in ten, but another choice of orbitals often changes a share by 10 to 60% of itself, and typically moves a centre by 0.1 eV, or by 0.3 for an early metal's d and 0.7 for a metal's p."}, "notes": ["Our DFT code projects the states on free atoms' orbitals, made orthogonal by Löwdin's method, and our own script averages over energy, so counts and shares are approximate.", "A shell's centre is the mean energy of the middle 80% of its filled states, over all its element's atoms, and its marks are the means around their 10% and 90% points. Its count includes its share of the bonds, so a formally empty shell has one too.", "Energies are from the Fermi level, and states are counted down to −12 eV, or −17 for Cs 5p, Ce 5d and S 3p. A shell may have gaps between its marks, so its centre is a mean and needn't be a level. Weight in a distant band can pull a mark far out, and the centre too.", "Densities of states are of both spins, and are converged to about 5%, except beside narrow peaks and in dips. Those at the Fermi level are averaged over about 0.1 eV, so beside a steep edge they take in its tail.", "The empty d shell of Cs isn't projected on, though those of Ca, Sr and Ba are. So the other atoms' figures take in part of that weight, and can read up to about a fifth higher than they would beside one of those three.", "Most metals' empty p shells aren't projected on, so their neighbours' counts and shares take in part of that weight.", "The d shell of Ce is wide enough to take in part of the neighbours' states, so its weight in the filled states and at the Fermi level can be too high.", "These states are calculated without spin–orbit coupling, which would split Ce 4f and Cs 5p.", "The remaining notes are on the crystal's structure and ground state.", "r²SCAN leaves the 4f electron of trivalent Ce at the Fermi level, which can make an insulator a metal. A partly filled 4f shell has several states in r²SCAN, and a calculation can end in one that is up to 0.1 eV per atom above the lowest.", "r²SCAN+rVV10 can give a metal moments that are too large, or that the real one lacks, and can choose the wrong order."], "caution": "The crystal's structure or ground state is in some doubt; see the notes after the results.", "values": {"filled_shells": {"Cs 5p": {"electrons_per_atom": 6.0, "centre_eV": -8.87, "lower_mark_eV": -9.2, "upper_mark_eV": -8.7}, "Ce 5d": {"electrons_per_atom": 1.9, "centre_eV": null, "lower_mark_eV": null, "upper_mark_eV": -2.2}, "Ce 4f": {"electrons_per_atom": 1.1, "centre_eV": -0.69, "lower_mark_eV": -2.2, "upper_mark_eV": 0.0}, "S 3p": {"electrons_per_atom": 4.7, "centre_eV": -2.48, "lower_mark_eV": -3.3, "upper_mark_eV": -1.7}}, "states_at_the_fermi_level_per_eV_per_atom": 1.26, "mean_states_per_eV_per_atom_in_ranges_from_the_fermi_level": {"−1.5 to 0 eV": 0.12, "−0.3 to 0 eV": 0.61, "0 to 0.3 eV": 0.3, "0 to 1.5 eV": 1.8}, "shares_at_the_fermi_level_percent": {"Ce 4f": 99}, "states_at_the_fermi_level_per_eV_per_atom_of_its_element": {"Ce 5d": 0.01, "Ce 4f": 4.6, "S 3p": 0.005}}, "structure": {"cell": {"a": 7.222, "b": 12.505, "c": 8.466, "beta": 106.46}, "sites": [["Cs", "4g", 0, 0.167, 0], ["Ce", "2c", 0, 0, 0.5], ["Ce", "4h", 0, 0.3341, 0.5], ["S", "4i", 0.2714, 0, 0.3199], ["S", "8j", 0.2252, 0.1678, 0.6795]], "relaxed_in": "r²SCAN+rVV10", "starting_structure": "a calculated one from the Alexandria database"}, "ground_state": {"method": "r²SCAN+rVV10", "program": "our DFT code", "energy_above_hull_meV_per_atom": 10, "magnetic_order": "ferromagnetic", "kind_of_order_is_decided_in_this_method": false}, "notes_on_the_results": {"notes": ["Part of Ce 5d lies far down, among the s bands, which pull its lower mark down to −12.2 eV, and can pull its centre too, which comes out at −3.91 eV, so neither is given as a value.", "Within 1.5 eV of the Fermi level the density of states, per eV and atom and averaged over about 0.1 eV, is highest (7.63) at +1.40 eV. Unaveraged, it is under 0.002, as in a gap or a very light band, from about −1.48 to −0.13 eV.", "The remaining notes are on the crystal's structure and ground state.", "The magnetic order is undecided, since the lowest states are too close to rank with confidence."]}, "run_times": {"this_property": ["Our DFT code, r²SCAN+rVV10 single point with density of states (11 atoms, 180 k-points, 968-point k-mesh for the density of states, spin-polarised): 4.7 min on 16 vCPUs (Intel Xeon)."]}}